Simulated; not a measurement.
{"formula": "AuAsSe", "space_group": "Pca2_1", "property": "spin–orbit splittings at the band edges", "method": {"name": "r²SCAN with spin–orbit coupling", "program": "dft", "known_error": "In our tests on 11 semiconductors with no atom heavier than tellurium, r²SCAN's split-off energies were typically 5% under the measured ones (in Carrier and Wei, arXiv:cond-mat/0403409), while its gaps are usually too narrow, and its spin splittings have had only one test against measurement (Sakano et al., arXiv:1205.3005)."}, "notes": ["The bands, and so the gap, were made self-consistent with spin–orbit coupling, with no atom moved.", "Coordinates of k are in the reciprocal axes of the conventional cell.", "The remaining notes are on the crystal's structure and ground state.", "The crystal lies 16 meV per atom above another structure of this formula, one from our own calculations in space group Pbca."], "caution": "The crystal's structure or ground state is in some doubt; see the notes after the results.", "structure": {"cell": {"a": 8.079, "b": 5.978, "c": 5.791}, "sites": [["Au", "4a", 0.0025, 0.2413, 0], ["As", "4a", 0.1003, 0.1348, 0.3932], ["Se", "4a", 0.0964, 0.6386, 0.1003]], "relaxed_in": "r²SCAN+rVV10", "starting_structure": "a calculated one from the Open Quantum Materials Database"}, "values": {"r²SCAN_gap_without_the_coupling_eV": 0.46, "r²SCAN_gap_with_the_coupling_eV": 0.44, "valence_top_at": "near k = (0, 0.32, 0)", "conduction_bottom_at": "near k = (0, 0.46, 0.31)", "valence_spin_splitting_meV": 45, "conduction_spin_splitting_meV": 31}, "ground_state": {"method": "r²SCAN+rVV10", "program": "dft", "energy_above_hull_meV_per_atom": 16, "magnetic_order": "none"}, "notes_on_the_results": {"notes": ["Without the coupling, neither edge is a threefold level that lies clear of the other bands, so no split-off energy is given.", "Spins at the valence edge: the band's two branches lie 45 meV apart. The edge lies 0.186 Å⁻¹ from the zone-boundary point k = (0, 0.5, 0), where time reversal makes them meet, and 309 meV higher than the band there. That is more than the splitting, so the edge has been moved by something else, and no linear coefficient describes it. Close to that point the band's branches part by 2αk, with α of 0.29 eV Å along [1 0 0] and next to nothing across it, which doesn't count as the edge's.", "Spins at the conduction edge: the band's two branches lie 31 meV apart, with their spins along [1 0 0]. The edge is a valley away from the k-points at which time reversal makes them meet, so it has no linear coefficient.", "The remaining notes are on the crystal's structure and ground state.", "In r²SCAN+rVV10, a gap as narrow as this crystal's is often half the real one, or less."]}, "run_times": {"this_property": ["r²SCAN single point, 2 runs (12 atoms): 16 s (36 k-points) and 50 s (150 k-points) on 4 vCPUs (AMD EPYC).", "r²SCAN single point with band energies (12 atoms, 90 k-points, bands at 116 k-points): 23 s on 16 vCPUs (AMD EPYC).", "r²SCAN single point with band energies, 2 runs (12 atoms, 90 k-points): 26 s (bands at 10 k-points) and 34 s (bands at 31 k-points) on 4 vCPUs (AMD EPYC).", "r²SCAN+SOC single point with band energies (12 atoms, 72 k-points, with a search for the band edges over many further k-points): 95 s on 16 vCPUs (AMD EPYC).", "Together these used 40 vCPU-minutes."]}}